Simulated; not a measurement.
{"formula": "MnSc2ZrS6", "space_group": "R3", "property": "effective masses", "method": {"name": "r²SCAN without spin–orbit coupling or phonons, as the bare bands' conductivity masses, averaged over each edge's carriers at 300 K", "program": "The DFT code and BoltzTraP2 26.3.1", "known_error": "We have no test on magnets or on bands as narrow as its holes', whose masses depend strongly on the functional, and whose real carriers often hop as small polarons."}, "notes": ["A carrier's mass is the harmonic mean over directions.", "The distance to the next band is the least at one k-point, among the states within 0.1 eV of the edge.", "The masses are averaged over magnetic domains.", "The moments are held in their order, which a real crystal may have lost at 300 K. Another order, even of nearly the same energy, can halve or double a heavy mass.", "The remaining notes are on the crystal's structure and ground state.", "r²SCAN can choose the wrong magnetic order, or give one to a crystal that really has none."], "caution": "The crystal's structure or ground state is in some doubt; see the notes after the results.", "values": {"electron_mass_mₑ": 2.0, "electron_masses_by_direction_mₑ": {"in the ab plane": 1.6, "along c": 4.1}, "electron_density_of_states_mass_mₑ": 3.3, "effective_density_of_conduction_states_at_300_K_per_cm3": 1.5e+20, "distance_to_the_next_conduction_band_of_its_spin_eV": 0.04, "hole_mass_mₑ": 3.1, "hole_masses_by_direction_mₑ": {"in the ab plane": 4.2, "along c": 2.0}, "hole_density_of_states_mass_mₑ": 4.3, "effective_density_of_valence_states_at_300_K_per_cm3": 2.2e+20, "distance_to_the_next_valence_band_of_its_spin_eV": 0.02}, "structure": {"cell": {"a": 6.429, "c": 17.606}, "sites": [["Mn", "3a", 0, 0, 0], ["Sc", "3a", 0, 0, 0.1949], ["Sc", "3a", 0, 0, 0.6965], ["Zr", "3a", 0, 0, 0.5048], ["S", "9b", -0.0028, 0.3084, 0.6009], ["S", "9b", 0.006, 0.6918, 0.1]], "relaxed_in": "r²SCAN", "starting_structure": "a calculated one from the Alexandria database"}, "ground_state": {"method": "r²SCAN", "program": "dft", "energy_above_hull_meV_per_atom": 56, "magnetic_order": "antiferromagnetic"}, "notes_on_the_results": {"notes": ["The magnetic cell is twice as large as the crystal's primitive cell. That folds the bands, so the next band can be the same one, brought from another wavevector.", "The remaining notes are on the crystal's structure and ground state.", "Without a U, the gap in r²SCAN of a compound with moments on an open d shell can be several times too narrow."]}, "run_times": {"this_property": ["r²SCAN single point with band energies, 6 runs (20 atoms, 108 k-points, spin-polarised): from 37 s (bands at 1 k-point) to 3.1 min (bands at 320 k-points) on 16 vCPUs (AMD EPYC), summing to 11 min.", "BoltzTraP2, band interpolation and Boltzmann transport (20 atoms, 14 bands, 600 irreducible k-points): 13 s on 4 vCPUs (AMD EPYC).", "Together these used 3.1 vCPU-hours."]}}